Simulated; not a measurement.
{"defect": "interstitial Fe", "place": "0.2 Å into the Si from interface 2, Si(001) under Si₄O₅N₂", "stack": "Si₄O₅N₂ on Si(001)", "series": ["an interstitial at one place by the interface (at atom O121) in a stack of Si₄O₅N₂ on Si(001), by its element"], "model": "The clean cell has 236 atoms and is 11.5 × 11.5 Å in the plane. It repeats 18 Å of Si and 11 Å of amorphous Si₄O₅N₂, with no vacuum. In the plane the Si has r²SCAN's lattice constant (a = 5.444 Å). The film is one small, fully bonded network of about 2.4 g/cm³, which stands in for the glass. The channel's atoms with one, two and three bonds to O or N number 4, 4 and 1 at interface 1, and 4, 5 and 3 at interface 2. The cell is one of 48 networks that were annealed by switching bonds under a model of springs, with six H atoms on chosen sorts of site. The learned potential PET-MAD relaxed the lowest, and r²SCAN chose among eight for a low energy, a clean gap, a small field in the channel and a usual density. The cell was aged until 47 anneals and pushes with PET-MAD proposed nothing that r²SCAN put 0.01 eV lower. r²SCAN then relaxed its atoms and its period. A real interface has many local structures, and this is only one.", "method": "Plane-wave PAW DFT in our DFT code, with waves that fade out about a cutoff of 510 eV and end at 561, the one k-point (¼, ¼, ¼) and 0.01 eV of Gaussian smearing. The meta-GGA r²SCAN and the screened hybrid HSE06 each relaxed all the atoms, at a fixed lattice. The learned potential PET-MAD, which knows no charge, relaxed 72 starts near this site and proposed 32 forms. Rough neutral single points, and then the relaxed states' orbitals, suggested which charges could be stable with the Fermi level between about -1.6 and 2.7 eV on HSE06's scale below. No charge past ±4 was tried, nor past ±2 in a cell that differs from the clean one only by an O atom or an added H. r²SCAN relaxed the likeliest forms, and some that were built by rule, with the charge +4, +3, +2, +1, 0, −1, −2, −3 or −4. In each charge that it held, it also relaxed any new form among the lowest two that another learned potential found from those forms and 32 or more distortions. That search had two rounds, whose starts and forms are counted together, repeats included. The second had more and other distortions, and handed up to twice as many forms to r²SCAN. HSE06 relaxed the lowest of them and further starts, with the charge +3, +2, +1, 0, −1 or −2. Each charge's lowest state was then solved again, in every functional, with a free spin and a search for lower electronic states. A charge counts only if it stays at the defect. Its periodic images are removed by this study's own solution of Komsa and Pasquarello's model, with a Gaussian charge and a fitted dipole between layers of calculated permittivity, lined up at the far atoms. As a check, HSE06 relaxed each state again in a cell of twice the area, without that search. A layer's band edges are calculated apart, in the same functional on a k-mesh, and lined up by the potential at its inner atoms. They are the bulk material's, and lack a thin layer's confinement, though a monolayer's are those of the lone sheet. A crystal's have r²SCAN's shift from spin–orbit coupling, which nothing else has, and a glass's lie in the tails of its bands. No energy has vibrations or temperature.", "known_errors": "Against 10 measured levels of dangling bonds at Si and SiC under SiO₂, HSE06 was 0.58 eV off on average (28% of the gap). That failed our check, as it did no better between like cases than predicting no change. On Si its +1/0 levels were on average 0.31 eV too low (28%), and its 0/−1 levels 0.13 eV too high (12%). On SiC those of a C adatom over a second-layer C, which may not be the measured centre, were 2.01 eV too high (62%). Against 46 measured levels of main-group defects in bulk crystals, placed in the middle of such stacks' channels, HSE06 gave a value for 43, and was 0.13 eV off on average (7% of the gap). That missed our marks, but beat predicting no change between like cases. Against 24 measured levels of transition metals placed likewise, HSE06 was 0.18 eV off on average (13% of the gap). That passed our check. Against 9 measured levels in insulators, which are less surely assigned, HSE06 gave a value for 7, and was 0.54 eV off on average (8% of the insulator's calculated gap), mostly too low. That missed our marks, but beat predicting no change between like cases. Against 36 measured valence offsets at insulators, HSE06 was 0.73 eV off on average (36% of their size), mostly too low. That missed our marks, but beat predicting no change between like cases. HSE06's isotropic hyperfine couplings were a median of 22% from 9 measured ones. That missed our marks, but beat predicting no change between like cases. A 4×4 k-mesh moved r²SCAN's formation energies of seven defects by up to 0.03 eV (about 1%) in a stack on Si that is 12 Å wide, and a Si vacancy's by 0.18 eV (about 5%) in one of 11 Å. The search for forms had one round unless the method says two, and it can miss a lower one, above all in a glass. After one round, a harder search put some charge over 0.1 eV lower in r²SCAN in 18 of 70 random defects, by 0.55 eV on average (19% of those formation energies) and up to 1.3. After two, a third round did so in 8 of 50 others, by 0.47 eV on average (23% of those formation energies) and up to 1.0. A state with fewer than two unpaired electrons had our DFT code's light search for lower electronic states, and its standard one lowered none of 180 such states. In 139 defects, VASP's r²SCAN levels on the same structures differed by 0.02 eV on average (0.8% of the first layer's HSE06 gap).", "notes": ["In HSE06 these atoms have left their sites in the clean stack, by up to 1.9 Å: in charge +2 and −1, O121. The energies and levels of such a charge include that rearrangement.", "A cell of twice the area moves HSE06's energy of charge +2 by -0.17 eV and −1 by -0.22 eV, so the values aren't converged to better than that.", "At a level outside the gap of Si, one of the two charges would in time give its carrier to those bands. It stays at the defect here, since this thin cell's gap is wider or its own atoms hold it.", "In TASK charge −1 has another spin than in HSE06.", "In r²SCAN charge −1 has another spin than in HSE06."], "conventions": "Edges, levels and orbitals count from each functional's own valence edge of Si, where that layer comes nearest to the defect. A formation energy has the Fermi level there, and exchanges atoms with bcc Fe. A solid element has its r²SCAN structure, a dense k-mesh, and no spin unless it's Cr, Mn, Fe, Co or Ni. A hybrid's energy for a metal is a doubtful zero, as the program often warned there of an unstable state, and its search lowered Co and Ni by 0.1 to 0.3 eV an atom. Atoms keep their numbers in the clean stack. The near atoms' places count from the defect's centre, with z across the layers. Each is at its periodic image nearest that, so a bond may cross the cell's edge. An IAO charge is an atom's charge in our DFT code's intrinsic atomic orbitals. A distortion includes any shift of whole layers against each other, which so small a cell can exaggerate.", "band_edges_eV": {"HSE06": {"Si": {"valence": 0.0, "conduction": 1.13}, "amorphous Si₄O₅N₂": {"valence": -2.21, "conduction": 3.79}}, "HISS": {"Si": {"valence": 0.0, "conduction": 1.41}, "amorphous Si₄O₅N₂": {"valence": -2.55, "conduction": 4.32}}, "TASK": {"Si": {"valence": 0.0, "conduction": 1.0}, "amorphous Si₄O₅N₂": {"valence": -2.14, "conduction": 4.48}}, "r²SCAN": {"Si": {"valence": 0.0, "conduction": 0.76}, "amorphous Si₄O₅N₂": {"valence": -1.81, "conduction": 3.23}}, "G₀W₀ from HSE06, in the bulk crystal, on HSE06's scale, with no like correction to the defect's levels": {"known_error": "G₀W₀'s edges aren't shown to be better than the hybrids'. It has no vertex terms or vibrations, its gap of Si is 1.41 eV, or 26% over the 1.12 measured at room temperature, and a start from r²SCAN made seven crystals' gaps 6 to 15% narrower.", "Si": {"valence": -0.55, "conduction": 0.86}}}, "lowest held charges as the Fermi level rises through the gap of Si": {"HSE06": ["+1"], "HISS": ["+1"], "TASK": ["+1", "0"], "r²SCAN": ["+1", "0"]}, "charge_transition_levels": [{"charges": "+2/+1", "eV": {"HSE06": -1.04, "HISS": -1.08, "TASK": -1.19, "r²SCAN": -0.92}, "against Si": {"under the valence edge": ["HSE06", "HISS", "TASK", "r²SCAN"]}, "in_HSE06": {"both_charges_can_be_the_lowest": true, "mass_weighted_distortion_angstrom_root_u": 20.2, "note": "The two charges differ in their bonds, so the distortion and any relaxation energy include that rebonding, which may have a barrier.", "from the edges of Si, eV": {"over_valence": -1.04, "under_conduction": 2.16}, "from the edges of amorphous Si₄O₅N₂, eV": {"over_valence": 1.18, "under_conduction": 4.83}, "at the fixed atoms of charge +2": {"vertical_level_eV": 0.66, "relaxation_energy_eV": 1.69}, "eV in a cell of twice the area": -0.85}}, {"charges": "+1/0", "eV": {"HSE06": 1.15, "HISS": 1.56, "TASK": 0.7, "r²SCAN": 0.62}, "against Si": {"over the conduction edge": ["HSE06", "HISS"], "in the gap": ["TASK", "r²SCAN"]}, "in_HSE06": {"both_charges_can_be_the_lowest": true, "mass_weighted_distortion_angstrom_root_u": 5.0, "note": "The two charges differ in their bonds, so the distortion and any relaxation energy include that rebonding, which may have a barrier.", "from the edges of Si, eV": {"over_valence": 1.15, "under_conduction": -0.03}, "from the edges of amorphous Si₄O₅N₂, eV": {"over_valence": 3.36, "under_conduction": 2.64}, "at the fixed atoms of charge 0": {"vertical_level_eV": 0.77, "relaxation_energy_eV": 0.38}, "eV in a cell of twice the area": 1.16}}, {"charges": "0/−1", "eV": {"HSE06": 1.98, "HISS": 2.47, "TASK": 1.26, "r²SCAN": 1.11}, "against Si": {"over the conduction edge": ["HSE06", "HISS", "TASK", "r²SCAN"]}, "in_HSE06": {"both_charges_can_be_the_lowest": true, "mass_weighted_distortion_angstrom_root_u": 22.2, "note": "The two charges differ in their bonds, so the distortion and any relaxation energy include that rebonding, which may have a barrier.", "from the edges of Si, eV": {"over_valence": 1.98, "under_conduction": -0.85}, "from the edges of amorphous Si₄O₅N₂, eV": {"over_valence": 4.19, "under_conduction": 1.81}, "at the fixed atoms of charge −1": {"vertical_level_eV": 0.89, "relaxation_energy_eV": 1.09}, "eV in a cell of twice the area": 1.75}}], "U = E(q+1) + E(q−1) − 2E(q), in eV, by q": {"+1": {"HSE06": 2.19, "HISS": 2.64, "TASK": 1.9, "r²SCAN": 1.55}, "0": {"HSE06": 0.83, "HISS": 0.91, "TASK": 0.56, "r²SCAN": 0.49}, "−1": {"r²SCAN": 0.1}}, "charge_states": [{"charge": "+2", "formation_energy_eV": {"HSE06": 2.25, "HISS": 1.75, "r²SCAN": 2.87}, "in_HSE06": {"net_spin_moment_mu_B": 2, "atoms": [{"atom": "Fe237", "bonds_angstrom": {"N142": 2.109, "Si3": 2.19, "Si11": 2.255, "Si1": 2.415, "Si2": 2.481}, "iao_charge": 0.62}, {"atom": "Si3", "bonds_angstrom": {"O232": 1.58, "O120": 1.741, "Fe237": 2.19, "Si2": 2.431}, "bond_angles_degrees": [64.7, 99.2, 105.6, 114.3, 115.1, 152.7], "iao_charge": 0.88, "iao_charge_in_the_clean_stack": 1.41}, {"atom": "O121", "bonds_angstrom": {"Si14": 1.642, "Si6": 1.667}, "bond_angles_degrees": [150.9], "iao_charge": -0.89, "iao_charge_in_the_clean_stack": -0.89}, {"atom": "Si6", "bonds_angstrom": {"O121": 1.667, "N142": 1.774, "Si156": 2.247, "Si15": 2.308}, "bond_angles_degrees": [99.7, 100.4, 103.7, 113.6, 115.9, 120.6], "iao_charge": 0.75, "iao_charge_in_the_clean_stack": 0.31}, {"atom": "Si14", "bonds_angstrom": {"O121": 1.642, "O120": 1.824, "Si26": 2.314, "Si23": 2.339}, "bond_angles_degrees": [104.9, 107.2, 107.2, 107.6, 111.0, 118.4], "iao_charge": 0.91, "iao_charge_in_the_clean_stack": 0.51}], "new_bonds_angstrom": {"Si1–Fe237": 2.41, "Si2–Fe237": 2.48, "Si3–Fe237": 2.19, "Si6–O121": 1.67, "Si11–Fe237": 2.25, "Si14–O120": 1.82, "N142–Fe237": 2.11}, "broken_bonds_angstrom": {"Si3–O121": 3.03, "Si6–Si14": 3.2}, "largest_move_of_a_host_atom_angstrom": {"within 5 Å": 1.48, "beyond": 0.33}, "hirshfeld_spins": {"Fe237": 2.3}, "hyperfine_couplings_MHz": [{"atom": "Si3", "isotope": "Si-29", "isotropic": 105.3, "principal_values": [86.5, 91.2, 138.3]}, {"atom": "Fe237", "isotope": "Fe-57", "isotropic": -25.2, "principal_values": [-35.9, -23.7, -15.9]}, {"atom": "Si2", "isotope": "Si-29", "isotropic": 21.1, "principal_values": [13.8, 15.2, 34.3]}, {"atom": "O232", "isotope": "O-17", "isotropic": 2.5, "principal_values": [0.0, 0.6, 6.9]}], "included_correction_for_periodic_images_eV": 0.33, "near_atoms_angstrom": {"Si11": [0.31, -0.33, 1.93], "Si2": [0.75, 1.72, 0.78], "Fe237": [2.06, -0.37, 0.52], "H122": [0.33, 2.05, -0.59], "N133": [-0.77, -0.13, -2.07], "O233": [-1.96, 1.37, -0.06], "Si1": [0.85, -2.45, 0.41], "Si168": [-1.18, -1.77, -1.73], "O225": [-0.05, -2.6, -0.92], "Si172": [-1.89, 1.12, -1.67], "O201": [-2.37, -1.73, -0.66], "Si159": [0.55, 0.19, -3.14], "N142": [2.43, -2.24, -0.38], "O228": [1.69, -0.9, -2.75], "Si3": [3.09, 1.53, 0.16], "O208": [1.05, 1.71, -2.84], "Si20": [-1.59, -0.33, 3.32], "O214": [-1.45, 2.51, -2.39], "Si23": [2.23, -0.22, 3.39], "O232": [3.61, 2.7, -0.77], "O121": [4.36, -1.05, 1.09], "Si6": [3.96, -2.54, 0.47], "O120": [4.22, 1.71, 1.48], "Si14": [4.27, 0.08, 2.29], "Si156": [5.35, -2.63, -1.29], "Si15": [4.18, -4.33, 1.91], "Si26": [-5.32, -0.18, 3.5]}}, "change of HSE06's formation energy in a cell of twice the area, eV": -0.17, "higher_forms_without_the_electronic_search": {"r²SCAN": [{"eV_higher": 1.0, "net_spin_moment_mu_B": 0, "new_bonds_angstrom": {"Si1–Fe237": 2.28, "Si2–Fe237": 2.42, "Si11–Fe237": 2.18, "O121–Fe237": 2.0, "N142–Fe237": 2.22}, "broken_bonds_angstrom": {"Si1–Si11": 2.82}}]}}, {"charge": "+1", "formation_energy_eV": {"HSE06": 1.21, "HISS": 0.68, "r²SCAN": 1.95}, "in_HSE06": {"net_spin_moment_mu_B": 3, "atoms": [{"atom": "Fe237", "bonds_angstrom": {"H122": 1.742, "O233": 2.117, "N133": 2.138, "Si11": 2.297}, "bond_angles_degrees": [78.5, 86.2, 99.4, 111.8, 116.1, 145.8], "iao_charge": 0.76}], "new_bonds_angstrom": {"Si11–Fe237": 2.3, "H122–Fe237": 1.74, "N133–Fe237": 2.14, "O233–Fe237": 2.12}, "largest_move_of_a_host_atom_angstrom": {"within 5 Å": 0.34, "beyond": 0.24}, "hirshfeld_spins": {"Fe237": 2.73}, "hyperfine_couplings_MHz": [{"atom": "O233", "isotope": "O-17", "isotropic": -15.8, "principal_values": [-18.6, -15.0, -13.7]}, {"atom": "Fe237", "isotope": "Fe-57", "isotropic": -12.0, "principal_values": [-17.9, -11.1, -7.1]}, {"atom": "Si2", "isotope": "Si-29", "isotropic": 11.5, "principal_values": [3.7, 14.8, 16.2]}, {"atom": "Si11", "isotope": "Si-29", "isotropic": 7.5, "principal_values": [5.1, 8.3, 9.0]}], "included_correction_for_periodic_images_eV": 0.1, "near_atoms_angstrom": {"Fe237": [-0.11, 0.37, -0.04], "H122": [0.61, 1.92, -0.37], "Si11": [0.51, -0.44, 2.02], "N133": [-0.77, -0.14, -2.01], "Si2": [1.15, 1.79, 1.11], "O233": [-1.97, 1.36, -0.13], "Si1": [0.89, -2.36, 0.45], "O225": [-0.05, -2.59, -0.87], "Si168": [-1.18, -1.82, -1.72], "Si172": [-1.95, 1.13, -1.76], "O201": [-2.42, -1.78, -0.72], "Si159": [0.57, 0.17, -3.13], "O228": [1.68, -0.9, -2.66], "N142": [2.42, -2.37, -0.34], "O208": [1.0, 1.7, -2.86], "Si20": [-1.48, -0.36, 3.31], "O214": [-1.49, 2.51, -2.44]}}, "change of HSE06's formation energy in a cell of twice the area, eV": 0.01, "higher_forms_without_the_electronic_search": {"HSE06": [{"eV_higher": 0.09, "net_spin_moment_mu_B": 3, "new_bonds_angstrom": {"Si11–Fe237": 2.24, "Si17–Fe237": 2.54, "Si20–Fe237": 2.35, "O201–Fe237": 2.2, "O233–Fe237": 2.04}}], "r²SCAN": [{"eV_higher": 0.27, "net_spin_moment_mu_B": 3, "new_bonds_angstrom": {"Si1–Fe237": 2.26, "Si2–Fe237": 2.48, "Si11–Fe237": 2.18, "Si23–Fe237": 2.8, "O121–Fe237": 2.11, "N142–Fe237": 2.19}, "broken_bonds_angstrom": {"Si1–Si11": 2.91}}, {"eV_higher": 0.46, "net_spin_moment_mu_B": 1, "new_bonds_angstrom": {"Si1–Fe237": 2.22, "Si2–Fe237": 2.5, "Si11–Fe237": 2.14, "Si23–Fe237": 2.63, "O121–Fe237": 2.03, "N142–Fe237": 2.09}, "broken_bonds_angstrom": {"Si1–Si11": 2.83}}, {"eV_higher": 0.7, "net_spin_moment_mu_B": 1, "new_bonds_angstrom": {"Si11–Fe237": 2.25, "H122–Fe237": 1.68, "N133–Fe237": 2.12, "O233–Fe237": 2.06}}, {"eV_higher": 0.75, "net_spin_moment_mu_B": 1, "new_bonds_angstrom": {"Si2–Fe237": 2.12, "Si11–Fe237": 2.23, "H122–Fe237": 1.49, "N133–Fe237": 2.11, "O233–Fe237": 2.04}, "broken_bonds_angstrom": {"Si2–H122": 2.11}}, {"eV_higher": 1.02, "net_spin_moment_mu_B": 1, "new_bonds_angstrom": {"Si1–Fe237": 2.35, "Si2–Fe237": 2.42, "Si11–Fe237": 2.25, "N133–Fe237": 2.36, "O228–Fe237": 2.37}, "broken_bonds_angstrom": {"Si1–Si11": 2.73}}, {"eV_higher": 1.3, "net_spin_moment_mu_B": 1, "new_bonds_angstrom": {"Si1–Fe237": 2.31, "Si2–Fe237": 2.55, "Si11–Fe237": 2.22, "Si14–Fe237": 2.41, "Si23–Fe237": 2.68, "O121–Fe237": 1.86, "N142–Fe237": 2.1}, "broken_bonds_angstrom": {"Si1–Si11": 2.74, "Si14–O121": 2.89}}, {"eV_higher": 1.6, "net_spin_moment_mu_B": 1, "new_bonds_angstrom": {"Si6–Fe237": 2.34, "Si14–Si15": 2.6, "Si14–Si33": 2.55, "Si14–Si34": 2.55, "Si14–Fe237": 2.1, "Si23–Fe237": 2.33, "Si26–Fe237": 2.36, "O120–Fe237": 2.34, "O121–Fe237": 1.85}, "broken_bonds_angstrom": {"Si14–O121": 3.66}}]}}, {"charge": "0", "formation_energy_eV": {"HSE06": 2.37, "HISS": 2.24, "r²SCAN": 2.57}, "in_HSE06": {"net_spin_moment_mu_B": 2, "atoms": [{"atom": "Fe237", "bonds_angstrom": {"H122": 1.73, "N133": 2.132, "Si11": 2.257, "O233": 2.308, "Si1": 2.396}, "iao_charge": 0.59}, {"atom": "Si1", "bonds_angstrom": {"O225": 1.686, "N142": 1.749, "Fe237": 2.396, "Si13": 2.42}, "bond_angles_degrees": [96.4, 97.7, 106.4, 107.9, 110.8, 131.4], "iao_charge": 0.74, "iao_charge_in_the_clean_stack": 0.99}, {"atom": "Si11", "bonds_angstrom": {"Fe237": 2.257, "Si23": 2.298, "Si2": 2.314, "Si20": 2.341}, "bond_angles_degrees": [62.5, 92.6, 109.0, 116.2, 117.9, 134.7], "iao_charge": -0.17, "iao_charge_in_the_clean_stack": -0.09}], "new_bonds_angstrom": {"Si1–Fe237": 2.4, "Si11–Fe237": 2.26, "H122–Fe237": 1.73, "N133–Fe237": 2.13, "O233–Fe237": 2.31}, "broken_bonds_angstrom": {"Si1–Si11": 2.85}, "largest_move_of_a_host_atom_angstrom": {"within 5 Å": 0.46, "beyond": 0.19}, "hirshfeld_spins": {"Fe237": 2.33}, "hyperfine_couplings_MHz": [{"atom": "Si1", "isotope": "Si-29", "isotropic": 130.3, "principal_values": [124.5, 125.9, 140.4]}, {"atom": "Si11", "isotope": "Si-29", "isotropic": 85.2, "principal_values": [78.9, 80.6, 95.9]}, {"atom": "Fe237", "isotope": "Fe-57", "isotropic": -14.7, "principal_values": [-27.0, -11.8, -5.1]}, {"atom": "O233", "isotope": "O-17", "isotropic": -18.6, "principal_values": [-21.9, -17.6, -16.4]}], "localised_orbitals": [{"eV": -0.69, "spin": "down", "filling": 1.0, "share_on_the_near_atoms": 0.51, "largest_shares": {"Fe237": 0.37}}, {"eV": -0.39, "spin": "down", "filling": 1.0, "share_on_the_near_atoms": 0.42, "largest_shares": {"Fe237": 0.32}}, {"eV": -0.2, "spin": "down", "filling": 1.0, "share_on_the_near_atoms": 0.43, "largest_shares": {"Fe237": 0.29}}, {"eV": 0.66, "spin": "down", "filling": 1.0, "share_on_the_near_atoms": 0.69, "largest_shares": {"Fe237": 0.27, "Si11": 0.17, "Si2": 0.11, "Si1": 0.05}}], "included_correction_for_periodic_images_eV": -0.01, "near_atoms_angstrom": {"Fe237": [0.0, 0.0, 0.0], "H122": [0.56, 1.6, -0.32], "N133": [-0.71, -0.21, -2.0], "Si11": [0.47, -0.23, 2.19], "O233": [-1.91, 1.29, -0.07], "Si2": [1.09, 1.75, 1.17], "Si1": [0.79, -2.25, 0.21], "Si172": [-1.87, 1.07, -1.69], "Si168": [-1.16, -1.91, -1.76], "O201": [-2.33, -1.85, -0.67], "O225": [-0.02, -2.86, -1.14], "Si159": [0.61, 0.14, -3.12], "O228": [1.74, -0.93, -2.73], "N142": [2.42, -2.4, -0.41], "O208": [1.03, 1.68, -2.85], "O214": [-1.42, 2.46, -2.39], "Si20": [-1.53, -0.27, 3.41], "Si23": [2.41, -0.32, 3.43], "Si13": [0.52, -3.89, 1.97]}}, "change of HSE06's formation energy in a cell of twice the area, eV": 0.01, "higher_forms_without_the_electronic_search": {"r²SCAN": [{"eV_higher": 0.06, "net_spin_moment_mu_B": 2, "new_bonds_angstrom": {"Si1–Fe237": 2.31, "Si11–Fe237": 2.15, "H122–Fe237": 1.92, "N133–Fe237": 2.13}, "broken_bonds_angstrom": {"Si1–Si11": 2.76}}, {"eV_higher": 0.26, "net_spin_moment_mu_B": 2, "new_bonds_angstrom": {"Si2–Fe237": 2.33, "Si3–Fe237": 2.24, "Si11–Fe237": 2.31, "Si14–Fe237": 2.35, "Si23–Fe237": 2.26, "N142–Fe237": 2.15}, "broken_bonds_angstrom": {"Si2–Si3": 2.69, "Si14–Si23": 2.67}}, {"eV_higher": 0.57, "net_spin_moment_mu_B": 0, "new_bonds_angstrom": {"Si2–O121": 1.71, "Si3–Si12": 2.27, "Si6–Fe237": 2.29, "Si14–Si15": 2.49, "Si14–Si33": 2.57, "Si14–Si34": 2.55, "Si14–Fe237": 2.12, "Si23–Fe237": 2.33, "Si26–Fe237": 2.35, "O120–Fe237": 1.91, "O121–Fe237": 2.12}, "broken_bonds_angstrom": {"Si2–Si3": 3.06, "Si12–O120": 3.2, "Si14–O121": 4.0}}, {"eV_higher": 0.6, "net_spin_moment_mu_B": 0, "new_bonds_angstrom": {"Si1–Fe237": 2.2, "Si2–Fe237": 2.48, "Si11–Fe237": 2.13, "Si14–Fe237": 2.36, "Si23–Fe237": 2.4, "O121–Fe237": 2.04, "N142–Fe237": 2.16}, "broken_bonds_angstrom": {"Si1–Si11": 2.76}}, {"eV_higher": 0.84, "net_spin_moment_mu_B": 0, "new_bonds_angstrom": {"Si6–Fe237": 2.35, "Si14–Si15": 2.63, "Si14–Si33": 2.53, "Si14–Si34": 2.53, "Si14–Fe237": 2.11, "Si23–Fe237": 2.33, "Si26–Fe237": 2.37, "O120–Fe237": 2.28, "O121–Fe237": 1.86}, "broken_bonds_angstrom": {"Si14–O121": 3.67}}, {"eV_higher": 1.08, "net_spin_moment_mu_B": 0, "new_bonds_angstrom": {"Si2–Fe237": 2.4, "Si11–Fe237": 2.29, "Si14–Fe237": 2.23, "Si23–Fe237": 2.48, "O121–Fe237": 1.9, "N142–Fe237": 2.19}, "broken_bonds_angstrom": {"Si14–O121": 3.21}}, {"eV_higher": 1.33, "net_spin_moment_mu_B": 0, "new_bonds_angstrom": {"Si1–Fe237": 2.47, "Si11–Fe237": 2.22, "H122–Fe237": 1.62, "N133–Fe237": 2.12, "O233–Fe237": 2.15}}, {"eV_higher": 1.62, "net_spin_moment_mu_B": 0, "new_bonds_angstrom": {"Si1–Fe237": 2.29, "Si11–Fe237": 2.27, "H122–Fe237": 1.7, "N133–Fe237": 2.21}, "broken_bonds_angstrom": {"Si1–Si11": 2.83}}]}}, {"charge": "−1", "formation_energy_eV": {"HSE06": 4.35, "HISS": 4.71, "r²SCAN": 3.68}, "in_HSE06": {"net_spin_moment_mu_B": 3, "atoms": [{"atom": "Fe237", "bonds_angstrom": {"N142": 2.186, "Si14": 2.238, "Si3": 2.246, "Si2": 2.312, "Si11": 2.383, "Si23": 2.596}, "iao_charge": 0.55}, {"atom": "Si2", "bonds_angstrom": {"H122": 1.473, "Fe237": 2.312, "Si11": 2.341, "Si10": 2.355}, "bond_angles_degrees": [61.6, 104.3, 109.9, 112.2, 122.0, 140.9], "iao_charge": -0.04, "iao_charge_in_the_clean_stack": 0.04}, {"atom": "Si3", "bonds_angstrom": {"O120": 1.642, "O121": 1.644, "O232": 1.645, "Fe237": 2.246}, "bond_angles_degrees": [98.3, 103.5, 105.8, 108.6, 118.1, 119.2], "iao_charge": 1.2, "iao_charge_in_the_clean_stack": 1.41}, {"atom": "Si14", "bonds_angstrom": {"Fe237": 2.238, "Si6": 2.314, "Si26": 2.335, "Si23": 2.357}, "bond_angles_degrees": [68.7, 71.4, 111.8, 112.1, 123.9, 159.1], "iao_charge": -0.1, "iao_charge_in_the_clean_stack": 0.51}, {"atom": "O121", "bonds_angstrom": {"Si3": 1.644, "Si162": 1.688}, "bond_angles_degrees": [133.0], "iao_charge": -0.93, "iao_charge_in_the_clean_stack": -0.89}], "new_bonds_angstrom": {"Si2–Fe237": 2.31, "Si3–Fe237": 2.25, "Si11–Fe237": 2.38, "Si14–Fe237": 2.24, "Si23–Fe237": 2.6, "O121–Si162": 1.69, "N142–Fe237": 2.19}, "broken_bonds_angstrom": {"Si2–Si3": 2.93, "Si14–O121": 2.83}, "largest_move_of_a_host_atom_angstrom": {"within 5 Å": 1.9, "beyond": 0.51}, "hirshfeld_spins": {"Fe237": 2.47}, "hyperfine_couplings_MHz": [{"atom": "Si14", "isotope": "Si-29", "isotropic": -18.2, "principal_values": [-31.0, -13.9, -9.5]}, {"atom": "Fe237", "isotope": "Fe-57", "isotropic": -11.6, "principal_values": [-19.9, -12.5, -2.5]}, {"atom": "Si2", "isotope": "Si-29", "isotropic": 12.9, "principal_values": [7.9, 14.6, 16.3]}, {"atom": "Si11", "isotope": "Si-29", "isotropic": -7.5, "principal_values": [-12.0, -5.9, -4.6]}], "localised_orbitals": [{"eV": 0.32, "spin": "down", "filling": 1.0, "share_on_the_near_atoms": 0.72, "largest_shares": {"Fe237": 0.28, "Si2": 0.14, "Si11": 0.14, "Si1": 0.05}}, {"eV": 0.94, "spin": "up", "filling": 1.0, "share_on_the_near_atoms": 0.67, "largest_shares": {"Si14": 0.19, "Si2": 0.14, "Fe237": 0.12, "Si11": 0.04}}], "included_correction_for_periodic_images_eV": 0.06, "near_atoms_angstrom": {"Si11": [0.35, -0.37, 1.89], "Si2": [1.07, 1.59, 0.81], "H122": [0.58, 1.96, -0.53], "N133": [-0.8, -0.17, -2.1], "O233": [-1.83, 1.39, -0.08], "Si1": [0.89, -2.32, 0.48], "Fe237": [2.45, -0.27, 0.76], "O225": [0.04, -2.54, -0.9], "Si168": [-1.15, -1.8, -1.7], "Si172": [-1.93, 1.07, -1.67], "O201": [-2.33, -1.81, -0.62], "Si159": [0.53, 0.17, -3.12], "N142": [2.46, -2.17, -0.32], "O228": [1.69, -0.9, -2.75], "O208": [1.04, 1.68, -2.83], "Si20": [-1.56, -0.36, 3.26], "O214": [-1.5, 2.43, -2.46], "Si23": [2.25, -0.3, 3.34], "Si10": [0.58, 3.46, 2.15], "Si3": [3.95, 1.36, 0.38], "O232": [3.57, 2.54, -0.7], "Si6": [3.97, -2.44, 0.61], "Si14": [4.21, -0.66, 2.08], "O120": [4.1, 2.17, 1.8], "Si162": [-4.87, 1.34, -1.0], "O121": [5.53, 0.95, 0.18], "Si26": [-5.4, -0.25, 3.31]}}, "change of HSE06's formation energy in a cell of twice the area, eV": -0.22, "higher_forms_without_the_electronic_search": {"HSE06": [{"eV_higher": 0.03, "net_spin_moment_mu_B": 1, "new_bonds_angstrom": {"Si1–Fe237": 2.44, "Si2–Fe237": 2.35, "Si3–Fe237": 2.22, "Si11–Fe237": 2.3, "Si14–Fe237": 2.33, "Si23–Fe237": 2.38, "N142–Fe237": 2.19}, "broken_bonds_angstrom": {"Si2–Si3": 2.72}}], "r²SCAN": [{"eV_higher": 0.06, "net_spin_moment_mu_B": 1, "new_bonds_angstrom": {"Si2–Fe237": 2.3, "Si3–Fe237": 2.24, "Si11–Fe237": 2.38, "Si14–Fe237": 2.2, "Si23–Fe237": 2.54, "O121–Si162": 1.7, "N142–Fe237": 2.16}, "broken_bonds_angstrom": {"Si2–Si3": 2.89, "Si14–O121": 2.81}}, {"eV_higher": 0.18, "net_spin_moment_mu_B": 1, "new_bonds_angstrom": {"Si2–O121": 1.72, "Si3–Si12": 2.26, "Si6–Fe237": 2.33, "Si14–Si15": 2.54, "Si14–Si33": 2.61, "Si14–Si34": 2.54, "Si14–Fe237": 2.1, "Si23–Fe237": 2.34, "Si26–Fe237": 2.36, "O120–Si162": 1.97, "O120–Fe237": 2.18, "O121–Fe237": 2.07}, "broken_bonds_angstrom": {"Si2–Si3": 3.04, "Si12–O120": 3.26, "Si14–O121": 3.93}}, {"eV_higher": 0.4, "net_spin_moment_mu_B": 1, "new_bonds_angstrom": {"Si6–Fe237": 2.33, "Si14–Si15": 2.63, "Si14–Si33": 2.6, "Si14–Si34": 2.52, "Si14–Fe237": 2.1, "Si23–Fe237": 2.37, "Si26–Fe237": 2.35, "O120–Fe237": 2.26, "O121–Fe237": 1.92}, "broken_bonds_angstrom": {"Si14–O121": 3.7}}, {"eV_higher": 0.64, "net_spin_moment_mu_B": 1, "new_bonds_angstrom": {"Si1–Fe237": 2.31, "Si6–Fe237": 2.3, "Si11–Fe237": 2.29, "Si14–Fe237": 2.23, "Si23–Fe237": 2.47, "O121–Fe237": 1.92, "N142–Fe237": 2.23}, "broken_bonds_angstrom": {"Si14–O121": 3.25}}]}}], "charges_tried_and_not_held": {"HSE06": {"+3": "a hole lay in the stack's own filled states, wholly or in part", "−2": "an electron lay in the stack's own empty states, wholly or in part"}, "r²SCAN": {"+4": "a hole lay in the stack's own filled states, wholly or in part", "+3": "a hole lay in the stack's own filled states, wholly or in part", "−3": "an electron lay in the stack's own empty states, wholly or in part", "−4": "an electron lay in the stack's own empty states, wholly or in part"}}, "agreement_of_the_functionals": {"formation_energies_of_one_sign": "4 of 4"}, "run_times": ["r²SCAN relaxation in our DFT code, 53 runs (236 to 237 atoms): 60 to 1,826 s each on 16 vCPUs (AMD EPYC, AMD EPYC 9755, Intel Xeon, Intel Xeon 6975P-C).", "search of the defect's forms with the learned potential PET-MAD, 2 runs (237 atoms): 390 to 452 s each on 16 vCPUs (AMD EPYC, Intel Xeon).", "r²SCAN single point with a search for lower states in our DFT code (236 atoms): 93 s on 16 vCPUs (AMD EPYC).", "r²SCAN rough single points on the proposed forms in our DFT code, 8 runs (237 atoms): 75 to 167 s each on 16 vCPUs (AMD EPYC, AMD EPYC 9755, Intel Xeon, Intel Xeon 6975P-C).", "relaxations with a learned potential, and not DFT, 11 runs (237 atoms): 7 to 15 s each on one shared H100.", "r²SCAN relaxation in our DFT code, 45 runs (236 to 237 atoms): 13 to 44 s each on one H100.", "r²SCAN single point with a search for lower states in our DFT code, 14 runs (237 atoms): 17 to 39 s each on one H100.", "HSE06 relaxation in our DFT code (236 atoms): 245 s on 16 vCPUs (AMD EPYC).", "HSE06 single point with a search for lower states in our DFT code (236 atoms): 29 s on one H200.", "HSE06 relaxation in our DFT code, 15 runs (237 to 473 atoms): 19 to 157 s each on one H100.", "HSE06 single point with a search for lower states in our DFT code, 8 runs (237 atoms): 56 to 102 s each on one H100.", "HISS single point with a search for lower states in our DFT code, 4 runs (237 atoms): 79 to 153 s each on one H100.", "HISS single point with a search for lower states in our DFT code (236 atoms): 48 s on one H200.", "TASK single point with a search for lower states in our DFT code, 4 runs (237 atoms): 17 to 46 s each on one H100.", "TASK single point with a search for lower states in our DFT code (236 atoms): 90 s on 16 vCPUs (AMD EPYC).", "HSE06 relaxation in our DFT code (472 atoms): 36 s on one H200."]}